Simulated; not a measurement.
{"formula": "Y4MgCo", "space_group": "F-43m", "property": "relaxed structure and formation energy", "method": {"name": "r²SCAN", "program": "dft", "known_error": "On magnetic metals in our tests, it missed measured formation enthalpies by 0.08 eV per atom and volumes by 2% on average. Its competing phases and elements may have used any of our builds. Put on one zero, their energies agreed within 0.13 meV per atom in nine of ten, but about one magnetic run in fifty ended in another state."}, "notes": ["A learned potential took the relaxation's first steps, and DFT finished it. No distortion of lower symmetry was looked for, except any that an order of spins or orbitals brings, so the crystal may be unstable against one.", "The hull is built from a list of measured and predicted phases of these elements, in the same method. Most of those were relaxed by a learned potential and then loosely by DFT, which in a few left the potential's cell as it was.", "In our tests the cohesive energies of 22 transition metals missed by 0.4 eV per atom on average, and a compound carries its elements' errors in proportion.", "The states at the Fermi level are averaged over about 0.1 eV.", "A label such as Y1 counts that element's sites, in the structure's order.", "The formation energy is relative to hcp Y (ferromagnetic in r²SCAN, unlike the real metal; the moments lower that metal by about 40 meV per Y atom), hcp Mg and ferromagnetic fcc Co (lower in r²SCAN than its usual form).", "Our list of phases has no other structure of this formula, so none was compared.", "The relaxed crystal is itself among the listed phases, one from the Materials Project.", "r²SCAN puts the magnetic metals Cr, Fe and Co too low in energy beside many of their compounds, so one that has been made can seem unstable, most of all where that element is among its competing phases. In our tests, the formation energies of CoSb, Co₂P, Zr₂Co, HfCo₂, FeGe, FeSi and Cr₃Si lay about 0.1 to 0.2 eV per atom above measured ones, but those of Pt's alloys with Cr or Fe (CrPt₃, FePt, FePt₃ and Fe₃Pt) lay about as far below.", "r²SCAN can give a metal moments that are too large, or that the real one lacks, and can choose the wrong order."], "structure": {"cell": {"a": 13.655}, "sites": [["Y", "16e", 0.0943, 0.0943, 0.0943], ["Y", "24f", 0.3118, 0, 0], ["Y", "24g", 0.5631, 0.25, 0.25], ["Mg", "16e", 0.3285, 0.3285, 0.3285], ["Co", "16e", 0.8901, 0.8901, 0.8901]], "relaxed_in": "r²SCAN", "before_relaxation": {"source": "a calculated one from the Materials Project", "space_group": "F-43m", "cell": {"a": 13.619}, "sites": [["Y", "16e", 0.0937, 0.0937, 0.0937], ["Y", "24f", 0.3119, 0, 0], ["Y", "24g", 0.5634, 0.25, 0.25], ["Mg", "16e", 0.3285, 0.3285, 0.3285], ["Co", "16e", 0.8904, 0.8904, 0.8904]]}}, "values": {"formation_energy_eV_per_atom": -0.064, "energy_above_hull_meV_per_atom": 19, "cohesive_energy_eV_per_atom": 3.88, "band_gap_eV": 0.0, "states_at_fermi_level_per_eV_per_atom": 0.85, "unenhanced_sommerfeld_coefficient_mJ_per_K2_per_mol_of_atoms": 2.01, "density_g_per_cm3": 4.58, "volume_Å3_per_atom": 26.52, "magnetic_order": "antiferromagnetic", "kind_of_order_is_decided_in_this_method": true, "net_moment_μB_per_formula_unit": 0.0, "dimensions_of_bonding": 3, "is_polar": false, "nearest_neighbours_Å": {"Y–Co": 2.78, "Mg–Mg": 3.03, "Y–Mg": 3.32}, "neighbours": {"Y1": "3 Co at 2.80 Å, 9 Y (3 at 3.48, 3 at 3.64 and 3 at 3.70 Å) and 3 Mg at 3.53 Å", "Y2": "2 Mg at 3.32 Å, 2 Co at 3.48 Å and 10 Y (2 at 3.48, 4 at 3.62 and 4 at 3.63 Å)", "Y3": "2 Co at 2.78 Å (153° apart), 2 Mg at 3.54 Å and 10 Y (4 at 3.61, 4 at 3.62 and 2 at 3.70 Å)", "Mg": "3 Mg at 3.03 Å and 9 Y (3 at 3.32, 3 at 3.53 and 3 at 3.54 Å) [icosahedron]", "Co": "9 Y (3 at 2.78, 3 at 2.80 and 3 at 3.48 Å)"}, "lowest_mixture_of_other_formulas": [{"formula": "Y9Mg4Co", "space_group": "P6_3/mmc", "share_of_atoms": 0.583, "formation_energy_eV_per_atom": -0.093, "structure_is_from": "OQMD"}, {"formula": "YCo", "space_group": "R-3m", "share_of_atoms": 0.25, "formation_energy_eV_per_atom": -0.116, "structure_is_from": "the Materials Project"}, {"formula": "Y", "share_of_atoms": 0.167}], "energy_above_that_mixture_meV_per_atom": 19}, "run_times": {"relaxation_and_ground_state": ["The learned potential PET-OMat, first guess at the structure, which DFT may not use (24 atoms): 8 s on 4 vCPUs (Intel Xeon).", "r²SCAN single point, 9 runs: from 20 s (24 atoms, 4×4×4 k-mesh, light settings) to 13 min (24 atoms, 6×6×6 k-mesh, spin-polarised) on 4 vCPUs, summing to 37 min.", "r²SCAN single point (48 atoms, 108 k-points, spin-polarised): 3.2 min on 16 vCPUs (AMD EPYC).", "r²SCAN relaxation (24 atoms, 4×4×4 k-mesh, spin-polarised, 5 steps): 6.7 min on 4 vCPUs (Intel Xeon Platinum 8375C).", "r²SCAN single point with band energies (48 atoms, 108 k-points, bands at 64 k-points, spin-polarised): 7.0 min on 16 vCPUs (AMD EPYC).", "Together these used 5.6 vCPU-hours."]}}